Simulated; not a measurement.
{"formula": "TaSe2", "space_group": "P6_3/mmc", "property": "barrier to an ion's migration", "of": {"ion": "Se", "charge": -2, "mechanism": "vacancy", "path": "the easiest that leads in all three directions"}, "method": {"name": "r²SCAN+rVV10 in a supercell, on paths from nudged elastic bands in the learned potential PET-OMat", "program": "The DFT code, with UPET 0.3.1 and ASE 3.30 for the paths"}, "notes": ["The barrier is the least energy, above the lowest form of one isolated vacancy, at which the hops that were found join into one network in three directions. The energy to make the vacancy, its binding to other defects, and zero-point motion are left out.", "The potential's own figures and the size corrections come from structures that the learned potential PET-OMat relaxed and DFT didn't. The potential was trained on PBE, and has no notion of charge.", "Each energy has its own size correction, for the strain between the defect and its periodic copies, which the potential finds in a cell of 288 atoms. By a sum over point charges, the charge's interaction with its copies makes the barrier too high by about 1.8 eV divided by the static permittivity, which wasn't calculated.", "The search follows a limited number of forms and hops, and can miss a lower path.", "Fixed settings of the search for hops, unless a run says otherwise: BFGS relaxes the defect's forms to 0.015 eV/Å or for 150 steps, whichever comes first. Each hop is first relaxed halfway along, in up to 5 of the roomiest ways past the atoms in between. Only hops that may bear on a barrier, and a few more, get a band, by one of those ways. Another way gets one only if its middle lies below that band's top, so a lower way can be missed. A band starts with 5 to 9 images between its ends, and has springs of 1 eV/Å² and the improved tangent. FIRE moves it to 0.3 eV/Å or for 25 steps, and then, with its top image climbing and looser limits for the others, to 0.04 eV/Å or for 80 steps. A band that passes a resting place is split there. A top image that hasn't settled is then moved on its own, by BFGS. A hop is given up if its ends relax to other places, if over 0.12 eV/Å is left on its top image, or if an atom jumps over 2.2 Å between images. In a larger cell BFGS relaxes each form and saddle to 0.01 eV/Å or for 110 steps, with a saddle kept from moving along its band. Any band still running 120 minutes into the search is stopped, and so is any relaxation at 180 minutes.", "Fixed settings of DFT's correction of a hop: it takes up to 10 quasi-Newton steps, which start from the potential's force constants and move no atom over 0.2 Å. They end once the next is predicted to change the energy by under 0.02 eV, or 0.06 after the last that is allowed, and that change is added. A saddle whose first forces reach 0.15 eV/Å (rms) is also tested by a step off it, if any step is left.", "The values leave out spin–orbit coupling.", "The remaining notes are on the crystal's structure and ground state.", "The ground state's band edges weren't searched for again with spin–orbit coupling, so its gap with that may be too wide. The ground state's two gaps alone don't show whether spin–orbit coupling has inverted the bands.", "The magnetic orders were compared without spin–orbit coupling, which is strong on Ta, and can change which is lowest.", "r²SCAN+rVV10 can choose the wrong magnetic order, or give one to a crystal that really has none."], "caution": "The crystal's structure or ground state is in some doubt; see the notes after the results.", "values": {"barrier_in_all_three_directions_eV": 3.34, "hops_calculated_in_DFT": [{"between": "two Se sites", "length_Å": 3.71, "saddle_above_the_lowest_form_eV": 3.34}], "neighbours_of_the_moving_ion": {"at_the_limiting_saddle": "4 Ta at 3.56 Å and 4 Se at 3.10 to 3.19 Å", "nearest_other_atom_there": "Se at 3.88 Å", "nearest_Ta_there_had_they_not_moved": "3.66 Å", "nearest_Ta_when_it_is_on_its_lattice_site": "3 at 2.60 Å"}, "size_correction_in_the_barrier_eV": -0.27, "by_the_learned_potential_alone": {"barrier_in_all_three_directions_eV": 3.53, "energies_along_the_limiting_hop_without_size_correction_eV": [0.0, 0.21, 1.08, 2.82, 3.8, 2.81, 1.09, 0.21, 0.02], "limiting_hop_bows_by_Å": 0.1}}, "structure": {"cell": {"a": 3.453, "c": 12.928}, "sites": [["Ta", "2b", 0, 0, 0.25], ["Se", "4f", "1/3", "2/3", 0.1211]], "relaxed_in": "r²SCAN+rVV10", "starting_structure": "a measured one from the Crystallography Open Database"}, "ground_state": {"method": "r²SCAN+rVV10", "program": "dft", "energy_above_hull_meV_per_atom": 0, "magnetic_order": "antiferromagnetic"}, "notes_on_the_results": {"notes": ["The supercell has 96 atoms and repeats every 12.9 Å, with the crystal's lattice held. The vacancy is made by removing Se²⁻, against a uniform background charge, so no polaron goes with it. The crystal's gap is too narrow to tell whether the vacancy keeps that charge, or passes some of it to the bands.", "The path also needs 1 other kind of hop, with a lower saddle, which this calculation left to the potential.", "The supercell's net moment is 2.3 μB with the vacancy at rest, and 3.7 at the saddle, where the moving Se has 0.5. Each was started from one pattern of spins, and other states of the spins or orbitals, which weren't searched, could shift the barrier.", "On the potential's vacancy and saddle, r²SCAN+rVV10 found forces of 0.13 eV/Å (rms). Relaxing them in r²SCAN+rVV10 moved atoms by up to 0.64 Å. That took 1 step for the vacancy and 7 steps for the saddle.", "Of 5 candidate hops, the potential has a finished band for each. With no correction for the cell's size, it has the limiting hop's top at 3.80 eV. The lowest hops that this calculation left to the potential are one of 3.33 Å along c, with its top at 0.25 eV; one of 3.45 Å along a, at 1.33 eV; one of 5.07 Å, at 4.26 eV.", "The easiest path, which crosses the crystal in the ab plane, takes 1.50 eV, by a calculation that rests partly on structures which only the potential relaxed.", "The potential's own barrier is rough, as any over 3 eV is, since a potential learns few cells that are so squeezed. To the potential this lattice is squeezed, with a mean pressure of 1.4 GPa, which can shift its own values. PET-OMat takes no spins as input, and learned mostly from parallel ones.", "In the supercell the potential has 1.33 eV for the saddle that limits its own easiest path, and on the same structures, with no atom moved, a second potential, MACE-MPA-0, has 1.27 eV.", "The remaining notes are on the crystal's structure and ground state.", "Calculated moments can open a gap as narrow as this crystal's in one that is really a metal, as r²SCAN's do in TaSe₂, though a real gap may also be wider."]}, "run_times": {"this_property": ["The learned potential PET-OMat, relaxations and nudged elastic bands for a vacancy's hops, then single points of the smaller cell in MACE-MPA-0 (95 atoms, at least 5 paths, minima and saddles relaxed again with 287 atoms): 6.2 min on 16 vCPUs (AMD EPYC).", "The learned potential PET-OMat, finite-difference Hessian to precondition DFT's steps, 2 runs (95 atoms): 45 to 54 s each on 4 vCPUs (AMD EPYC).", "r²SCAN+rVV10 single point, 10 runs (95 atoms, 2×2×2 k-mesh, spin-polarised, charged cell): 8.8 to 53 min each on 16 vCPUs, summing to 5.8 h.", "Together these used 95 vCPU-hours."]}}